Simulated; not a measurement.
{"material": "Be on InAlP₂(110)", "family": "semiconductors under one contact", "design": {"semiconductor": "InAlP2", "face": "(110)", "contact": "Be"}, "name": "Be on InAlP₂(110)", "semiconductor": "InAlP2", "semiconductor_face": "(110)", "contact": "Be", "contact_structure": "hcp", "contact_space_group": "P6_3/mmc", "spin": "none, so any magnetic order is left out", "terminating_element": null, "segregated_element": null, "method": "Periodic cells of alternating semiconductor and contact, each with two interfaces and its own orientation of the contact, which takes the strain. The learned potential PET-MAD chose each cell's endings and arrangement. Our DFT code then relaxed all but the semiconductor's middle in r²SCAN (PAW, 480 eV). A barrier joins r²SCAN's Fermi level to the bulk's HSE06 band edges through the electrostatic potential in that middle, with spin–orbit coupling in the valence edge. It and the interface energy are means of the cell's two interfaces. The interface energy is against the bulk semiconductor and the strained contact, whose strain energy is the learned potential's, at the chemical potentials given, which are in the middle of any range that is left free, and against the pure element for any added atoms. That with no reservoir has each cell at the potentials that favour it least, of those that the two crystals allow with the difference between the two mixed elements held as given. A relaxation has settled once its forces are under 0.12 eV/Å and the next step promises under 0.03 eV, or once they are under 0.35 eV/Å and two steps have gained under 0.03 eV.", "check_against_measurements": {"summary": "The calculated electron barriers were compared with 84 published values, for cleanly laid metals and a few silicides on 16 semiconductors, and their difference between two semiconductors under one contact was 0.42 eV off (root mean square), or 0.38 eV without two partly finished cases. Diamond, SiC, GaN and ZnO were then set aside, as their barriers had been 0.6 to 1.2 eV off in separate checks of changing the contact, and on the other eleven it was 0.30 eV off, against 0.58 eV for predicting none, with barriers that were 0.16 eV too low on average, and nearly 0.4 eV on ZnS, ZnTe and CdTe. The difference between two contacts on one III–V crystal was worse than predicting none, and so was that between two nitrides or other such compounds on Si or Ge. On Ge, counting a later comparison, six of the seven contacts that were calculated under 0.35 eV measure 0.49 to 0.60. The ordered alloys, InAs, GaSb, AlSb, AlP, BP, BAs, BeTe, CdSe, the polar faces of CdS, compound contacts on any of these but Si and Ge, hole barriers, interface energies and the effect of changing the face are unchecked.", "properties": {"electron barrier": {"bar": "missed, with an error in a change of 0.42 eV, against a bar of 0.40 and 1.50 for predicting no change, once two partly finished cases are counted", "least_change_taken_as_resolved": "0.45 eV"}}, "failed": {"a barrier's change between two contacts on one III–V crystal": "an error in a change of 0.22 eV, against a bar of 0.40 and 0.17 for predicting no change", "a barrier's change between two nitrides or other such compounds on Si or Ge": "an error in a change of 0.36 eV, against a bar of 0.40 and 0.26 for predicting no change"}}, "notes": ["every interface is clean and at 0 K; the search lets the outer 3 to 4 Å of each crystal mix, which for a reactive metal can take up most or all of the contact, as that may be only 11 Å thick", "the search is short and can miss the lowest arrangement, and the barriers have no image lowering or band bending", "the k-mesh is shifted to leave out the zone's centre, so states at a band's very edge aren't sampled; a negative barrier means that the Fermi level lies in the band, and its size is rough", "VASP supplied the band edges' small steps from the k-mesh to the true extrema, and the spin–orbit shift", "the two mixed elements' chemical potentials differ as the energies of formation of InP and AlP do, or as nearly as the contact allows", "InAlP₂ is an ordered crystal, which stands for the alloy with equal parts"], "caution": "Some of these results are doubtful; see the notes after them.", "electron_barrier_eV": 0.97, "hole_barrier_eV": 1.26, "hse06_band_gap_eV": 2.23, "interface_energy_J_per_m2": 1.57, "interface_energy_with_no_reservoir_J_per_m2": 1.65, "values_are": "means over the cells", "cells_without_a_result": 0, "barrier_standard_error_eV": 0.13, "barrier_standard_error_is": "from these cells' scatter", "chemical_potentials_against_the_elements_eV": {"In": -0.36, "Al": -1.1, "P": -0.36, "Be": 0.0}, "cells": [{"contact_face": "(10-11)", "contact_strains_percent": [0.5, -1.4], "area_angstrom2": 45.7, "formula": "Al12Be81In11P26", "electron_barrier_eV": 1.26, "hole_barrier_eV": 0.98, "interface_energy_J_per_m2": 1.44, "rough_electron_barriers_at_the_semiconductors_upper_and_lower_faces_from_the_field_in_its_middle_eV": [1.03, 1.49], "k_mesh": [4, 4, 1], "largest_force_eV_per_angstrom": 0.066, "relaxation_settled": true, "thickest_mixed_layer_angstrom": 0.3, "contact_atoms": 81, "contact_atoms_over_3.6_angstrom_from_the_semiconductors": 55, "structure_from_the_learned_potential": {"lattice_angstrom": [[4.012, 5.692, 0.0], [-4.012, 5.692, 0.0], [2.375, -0.166, 39.289]], "species": ["Be", "Be", "Be", "Be", "Be", "Be", "Be", "Be", "Be", "Be", "Be", "Be", "Be", "Be", "Be", "Be", "Be", "Be", "Be", "P", "Be", "Be", "P", "P", "P", "Al", "Al", "In", "In", "P", "P", "Al", "P", "Al", "P", "In", "In", "P", "P", "Al", "P", "Al", "P", "In", "In", "P", "P", "Al", "P", "Al", "P", "In", "In", "P", "P", "Al", "P", "Al", "P", "P", "P", "In", "In", "P", "Al", "Al", "P", "P", "Be", "In", "P", "Be", "Be", "Be", "Be", "Be", "Be", "Be", "Be", "Be", "Be", "Be", "Be", "Be", "Be", "Be", "Be", "Be", "Be", "Be", "Be", "Be", "Be", "Be", "Be", "Be", "Be", "Be", "Be", "Be", "Be", "Be", "Be", "Be", "Be", "Be", "Be", "Be", "Be", "Be", "Be", "Be", "Be", "Be", "Be", "Be", "Be", "Be", "Be", "Be", "Be", "Be", "Be", "Be", "Be", "Be", "Be", "Be", "Be", "Be"], "cartesian_positions_angstrom": [[-2.084, 7.276, -15.469], [1.931, 8.418, -15.404], [1.953, 3.879, -15.358], [-2.06, 4.984, -15.337], [1.922, 6.141, -15.308], [0.102, 9.56, -15.125], [0.088, 4.99, -15.104], [0.09, 2.733, -15.106], [0.079, 7.29, -15.064], [0.072, 0.458, -15.046], [2.852, 7.32, -13.679], [-1.177, 8.406, -13.686], [-1.138, 6.158, -13.654], [2.93, 4.977, -13.633], [-1.121, 3.864, -13.558], [-2.94, 7.279, -13.479], [0.992, 3.8, -13.434], [0.991, 8.418, -13.397], [-3.017, 5.095, -13.351], [-0.09, 9.618, -11.859], [1.857, 2.845, -11.66], [-1.753, 2.755, -11.645], [-0.044, 4.079, -11.614], [2.045, 6.98, -10.134], [-2.044, 7.035, -10.14], [0.022, 11.322, -10.003], [-0.016, 5.783, -9.988], [2.04, 8.505, -8.07], [-2.033, 8.519, -8.064], [-0.002, 4.426, -8.008], [0.011, 10.047, -8.001], [-4.012, 5.692, -6.018], [-2.006, 6.986, -6.018], [0.0, 5.692, -6.018], [2.006, 6.986, -6.018], [2.006, 2.846, -4.012], [-2.006, 2.846, -4.012], [0.0, 10.09, -4.012], [0.0, 4.398, -4.012], [-4.012, 5.692, -2.006], [-2.006, 6.986, -2.006], [0.0, 5.692, -2.006], [2.006, 6.986, -2.006], [2.006, 2.846, 0.0], [-2.006, 2.846, 0.0], [0.0, 10.09, 0.0], [0.0, 4.398, 0.0], [-4.012, 5.692, 2.006], [-2.006, 6.986, 2.006], [0.0, 5.692, 2.006], [2.006, 6.986, 2.006], [2.006, 2.846, 4.012], [-2.006, 2.846, 4.012], [0.0, 10.09, 4.012], [0.0, 4.398, 4.012], [-4.012, 5.692, 6.018], [-2.006, 6.986, 6.018], [0.0, 5.692, 6.018], [2.006, 6.986, 6.018], [-0.004, 10.085, 8.011], [-0.006, 4.38, 8.027], [-2.006, 8.558, 7.989], [1.993, 8.507, 8.075], [-2.029, 6.92, 9.916], [0.029, 5.712, 9.987], [-0.045, 11.346, 10.03], [2.011, 7.048, 10.176], [0.102, 9.825, 11.893], [1.692, 8.29, 11.883], [-1.82, 8.104, 12.095], [-0.114, 4.756, 12.218], [2.856, 4.916, 13.55], [-1.248, 3.627, 13.593], [-1.227, 5.984, 13.605], [2.72, 7.163, 13.648], [0.935, 5.986, 13.784], [-3.109, 4.839, 13.857], [0.904, 3.712, 13.864], [-3.088, 7.107, 13.937], [0.945, 8.24, 13.966], [3.693, 5.981, 15.288], [-0.304, 7.094, 15.313], [-0.299, 2.563, 15.304], [-0.306, 9.42, 15.33], [-0.303, 4.85, 15.341], [1.85, 4.828, 15.554], [-2.162, 3.702, 15.592], [-2.149, 6.0, 15.594], [-2.142, 8.268, 15.609], [1.861, 7.099, 15.67], [0.608, 3.702, 17.036], [0.605, 1.431, 17.027], [0.618, 10.531, 17.036], [0.607, 8.255, 17.014], [0.616, 5.97, 17.048], [-1.237, 9.392, 17.318], [-1.231, 7.116, 17.342], [-1.231, 4.846, 17.327], [-1.231, 2.574, 17.352], [2.781, 5.966, 17.322], [1.539, 2.564, 18.748], [-2.472, 5.974, 18.748], [1.542, 9.398, 18.755], [1.543, 7.112, 18.749], [1.543, 4.839, 18.754], [-0.304, 8.256, 19.045], [-0.306, 5.978, 19.057], [-0.306, 3.7, 19.046], [-0.302, 1.421, 19.057], [-0.309, 10.533, 19.043], [-1.544, 7.116, 20.46], [-1.541, 4.838, 20.473], [-1.542, 2.559, 20.461], [2.472, 5.976, 20.476], [2.472, 3.701, 20.465], [0.622, 7.117, 20.774], [0.62, 4.833, 20.76], [0.624, 2.561, 20.774], [-3.387, 5.974, 20.77], [0.623, 9.396, 20.765], [-0.621, 5.964, 22.173], [-0.614, 3.694, 22.183], [-0.619, 1.412, 22.187], [-0.608, 10.536, 22.204], [-0.622, 8.267, 22.167], [1.551, 5.961, 22.505], [1.548, 3.702, 22.466], [-2.456, 7.107, 22.502], [-2.46, 4.846, 22.485], [1.551, 8.258, 22.478]]}, "structure_relaxed_in_r2scan": {"lattice_angstrom": [[4.012, 5.692, 0.0], [-4.012, 5.692, 0.0], [2.378, -0.136, 39.302]], "species": ["Be", "Be", "Be", "Be", "Be", "Be", "Be", "Be", "Be", "Be", "Be", "Be", "Be", "Be", "Be", "Be", "Be", "Be", "Be", "P", "Be", "Be", "P", "P", "P", "Al", "Al", "In", "In", "P", "P", "Al", "P", "Al", "P", "In", "In", "P", "P", "Al", "P", "Al", "P", "In", "In", "P", "P", "Al", "P", "Al", "P", "In", "In", "P", "P", "Al", "P", "Al", "P", "P", "P", "In", "In", "P", "Al", "Al", "P", "P", "Be", "In", "P", "Be", "Be", "Be", "Be", "Be", "Be", "Be", "Be", "Be", "Be", "Be", "Be", "Be", "Be", "Be", "Be", "Be", "Be", "Be", "Be", "Be", "Be", "Be", "Be", "Be", "Be", "Be", "Be", "Be", "Be", "Be", "Be", "Be", "Be", "Be", "Be", "Be", "Be", "Be", "Be", "Be", "Be", "Be", "Be", "Be", "Be", "Be", "Be", "Be", "Be", "Be", "Be", "Be", "Be", "Be", "Be", "Be", "Be", "Be"], "cartesian_positions_angstrom": [[-2.084, 7.267, -15.46], [1.927, 8.397, -15.402], [1.959, 3.875, -15.349], [-2.064, 4.95, -15.345], [1.916, 6.146, -15.297], [0.086, 9.55, -15.115], [0.08, 4.972, -15.108], [0.088, 2.728, -15.09], [0.073, 7.283, -15.046], [0.075, 0.442, -15.03], [2.861, 7.313, -13.685], [-1.195, 8.397, -13.663], [-1.178, 6.124, -13.681], [2.898, 4.985, -13.637], [-1.116, 3.865, -13.564], [-2.943, 7.272, -13.451], [0.986, 3.764, -13.45], [1.007, 8.421, -13.391], [-3.029, 5.093, -13.358], [-0.099, 9.62, -11.86], [1.825, 2.849, -11.67], [-1.684, 2.722, -11.653], [-0.036, 4.109, -11.625], [2.062, 6.982, -10.13], [-2.041, 7.054, -10.129], [0.038, 11.34, -9.98], [-0.013, 5.801, -9.994], [2.053, 8.506, -8.068], [-2.032, 8.523, -8.058], [0.001, 4.438, -8.017], [0.017, 10.044, -7.999], [-4.012, 5.692, -6.018], [-2.006, 6.986, -6.018], [0.0, 5.692, -6.018], [2.006, 6.986, -6.018], [2.006, 2.846, -4.012], [-2.006, 2.846, -4.012], [0.0, 10.09, -4.012], [0.0, 4.398, -4.012], [-4.012, 5.692, -2.006], [-2.006, 6.986, -2.006], [0.0, 5.692, -2.006], [2.006, 6.986, -2.006], [2.006, 2.846, 0.0], [-2.006, 2.846, 0.0], [0.0, 10.09, 0.0], [0.0, 4.398, 0.0], [-4.012, 5.692, 2.006], [-2.006, 6.986, 2.006], [0.0, 5.692, 2.006], [2.006, 6.986, 2.006], [2.006, 2.846, 4.012], [-2.006, 2.846, 4.012], [0.0, 10.09, 4.012], [0.0, 4.398, 4.012], [-4.012, 5.692, 6.018], [-2.006, 6.986, 6.018], [0.0, 5.692, 6.018], [2.006, 6.986, 6.018], [-0.016, 10.073, 8.011], [-0.021, 4.381, 8.019], [-2.025, 8.552, 7.984], [1.987, 8.491, 8.083], [-2.068, 6.906, 9.906], [-0.004, 5.716, 9.984], [-0.073, 11.321, 10.028], [1.993, 7.04, 10.19], [0.087, 9.78, 11.902], [1.756, 8.316, 11.891], [-1.857, 8.093, 12.084], [-0.162, 4.697, 12.179], [2.858, 4.955, 13.563], [-1.244, 3.63, 13.624], [-1.221, 5.958, 13.61], [2.73, 7.154, 13.654], [0.941, 5.989, 13.781], [-3.104, 4.835, 13.85], [0.908, 3.727, 13.853], [-3.088, 7.097, 13.928], [0.981, 8.238, 13.976], [3.697, 5.97, 15.29], [-0.291, 7.1, 15.279], [-0.294, 2.569, 15.28], [-0.297, 9.434, 15.322], [-0.287, 4.852, 15.349], [1.855, 4.834, 15.555], [-2.16, 3.72, 15.594], [-2.146, 6.015, 15.582], [-2.122, 8.274, 15.6], [1.875, 7.105, 15.671], [0.62, 3.719, 17.035], [0.601, 1.436, 17.028], [0.631, 10.544, 17.035], [0.62, 8.265, 17.01], [0.631, 5.971, 17.049], [-1.233, 9.393, 17.322], [-1.228, 7.114, 17.335], [-1.228, 4.867, 17.342], [-1.227, 2.584, 17.34], [2.789, 5.976, 17.325], [1.547, 2.568, 18.755], [-2.462, 5.992, 18.767], [1.543, 9.404, 18.762], [1.545, 7.122, 18.76], [1.547, 4.851, 18.756], [-0.308, 8.267, 19.036], [-0.308, 5.985, 19.048], [-0.3, 3.7, 19.056], [-0.297, 1.432, 19.046], [-0.304, 10.544, 19.056], [-1.543, 7.122, 20.482], [-1.543, 4.845, 20.466], [-1.537, 2.571, 20.485], [2.48, 5.991, 20.494], [2.473, 3.704, 20.47], [0.626, 7.131, 20.777], [0.624, 4.853, 20.768], [0.626, 2.564, 20.762], [-3.385, 5.987, 20.777], [0.625, 9.408, 20.762], [-0.616, 5.983, 22.189], [-0.606, 3.698, 22.193], [-0.612, 1.422, 22.208], [-0.615, 10.548, 22.201], [-0.624, 8.286, 22.178], [1.543, 5.972, 22.512], [1.542, 3.713, 22.478], [-2.442, 7.125, 22.515], [-2.464, 4.857, 22.494], [1.548, 8.283, 22.488]]}}, {"contact_face": "(0001)", "contact_strains_percent": [2.3, 0.5], "area_angstrom2": 91.3, "formula": "Al32Be160In28P60", "electron_barrier_eV": 0.71, "hole_barrier_eV": 1.52, "interface_energy_J_per_m2": 1.68, "k_mesh": [4, 2, 1], "largest_force_eV_per_angstrom": 0.054, "relaxation_settled": true, "thickest_mixed_layer_angstrom": 0.0, "contact_atoms": 160, "contact_atoms_over_3.6_angstrom_from_the_semiconductors": 120, "structure_from_the_learned_potential": {"lattice_angstrom": [[8.024, 0.0, 0.0], [0.0, 11.384, 0.0], [3.243, 5.64, 44.598]], "species": ["Be", "Be", "Be", "Be", "Be", "Be", "Be", "Be", "Be", "Be", "Be", "Be", "Be", "Be", "Be", "Be", "Be", "Be", "Be", "Be", "Be", "Be", "Be", "Be", "Be", "Be", "Be", "Be", "Be", "Be", "Be", "Be", "Be", "Be", "Be", "Be", "Be", "Be", "Be", "Be", "P", "P", "P", "P", "Al", "Al", "Al", "Al", "In", "In", "In", "In", "P", "P", "P", "P", "P", "P", "P", "P", "Al", "Al", "Al", "Al", "In", "In", "In", "In", "P", "P", "P", "P", "Al", "P", "Al", "P", "Al", "P", "Al", "P", "In", "In", "In", "In", "P", "P", "P", "P", "Al", "P", "Al", "P", "Al", "P", "Al", "P", "In", "In", "In", "In", "P", "P", "P", "P", "Al", "P", "Al", "P", "Al", "P", "Al", "P", "In", "In", "In", "In", "P", "P", "P", "P", "Al", "P", "Al", "P", "Al", "P", "Al", "P", "P", "P", "P", "P", "In", "In", "In", "In", "Al", "Al", "Al", "Al", "P", "P", "P", "P", "P", "P", "P", "P", "In", "In", "In", "In", "Al", "Al", "Al", "Al", "P", "P", "P", "P", "Be", "Be", "Be", "Be", "Be", "Be", "Be", "Be", "Be", "Be", "Be", "Be", "Be", "Be", "Be", "Be", "Be", "Be", "Be", "Be", "Be", "Be", "Be", "Be", "Be", "Be", "Be", "Be", "Be", "Be", "Be", "Be", "Be", "Be", "Be", "Be", "Be", "Be", "Be", "Be", "Be", "Be", "Be", "Be", "Be", "Be", "Be", "Be", "Be", "Be", "Be", "Be", "Be", "Be", "Be", "Be", "Be", "Be", "Be", "Be", "Be", "Be", "Be", "Be", "Be", "Be", "Be", "Be", "Be", "Be", "Be", "Be", "Be", "Be", "Be", "Be", "Be", "Be", "Be", "Be", "Be", "Be", "Be", "Be", "Be", "Be", "Be", "Be", "Be", "Be", "Be", "Be", "Be", "Be", "Be", "Be", "Be", "Be", "Be", "Be", "Be", "Be", "Be", "Be", "Be", "Be", "Be", "Be", "Be", "Be", "Be", "Be", "Be", "Be", "Be", "Be", "Be", "Be", "Be", "Be"], "cartesian_positions_angstrom": [[7.748, 10.146, -17.9], [3.736, 10.146, -17.9], [7.714, 5.589, -17.866], [3.702, 5.589, -17.866], [5.718, 4.46, -17.857], [1.706, 4.46, -17.857], [1.704, 6.747, -17.835], [5.716, 6.747, -17.835], [3.725, 3.34, -17.837], [7.737, 3.34, -17.837], [5.73, 11.294, -17.838], [1.718, 11.294, -17.837], [3.72, 1.057, -17.824], [7.732, 1.057, -17.824], [5.734, 2.203, -17.819], [1.722, 2.203, -17.819], [1.734, 9.013, -17.811], [5.746, 9.013, -17.811], [3.721, 7.889, -17.802], [7.733, 7.889, -17.802], [3.056, 11.241, -16.131], [7.067, 11.241, -16.131], [5.002, 10.154, -16.089], [0.99, 10.154, -16.089], [1.018, 5.548, -16.11], [5.03, 5.548, -16.11], [3.05, 4.441, -16.08], [7.062, 4.441, -16.08], [3.038, 6.766, -16.04], [7.05, 6.766, -16.04], [5.068, 1.049, -16.032], [1.056, 1.049, -16.032], [3.064, 9.081, -16.028], [7.075, 9.081, -16.028], [5.024, 3.365, -16.014], [1.012, 3.365, -16.014], [7.039, 2.185, -15.961], [3.027, 2.185, -15.961], [1.054, 7.91, -15.956], [5.066, 7.91, -15.956], [1.89, 6.938, -14.119], [5.902, 6.938, -14.119], [6.146, 1.298, -14.083], [2.134, 1.298, -14.083], [4.118, 11.273, -13.979], [0.106, 11.273, -13.979], [7.924, 5.531, -13.982], [3.912, 5.531, -13.982], [2.094, 8.526, -12.095], [6.106, 8.526, -12.095], [5.949, 2.852, -12.062], [1.937, 2.852, -12.062], [0.093, 10.051, -11.987], [4.105, 10.051, -11.987], [7.954, 4.37, -11.962], [3.942, 4.37, -11.962], [6.03, 6.99, -10.066], [2.018, 6.99, -10.066], [6.022, 1.286, -10.062], [2.01, 1.286, -10.062], [8.034, 11.383, -10.004], [4.022, 11.383, -10.004], [8.028, 5.708, -9.992], [4.017, 5.707, -9.992], [2.018, 2.839, -8.026], [6.029, 2.839, -8.026], [2.002, 8.535, -8.026], [6.014, 8.535, -8.026], [8.02, 10.084, -8.022], [4.025, 4.392, -8.022], [4.008, 10.084, -8.022], [0.013, 4.392, -8.021], [0.0, 0.0, -6.018], [6.018, 6.986, -6.018], [0.0, 5.692, -6.018], [6.018, 1.294, -6.018], [4.012, 0.0, -6.018], [2.006, 6.986, -6.018], [4.012, 5.692, -6.018], [2.006, 1.294, -6.018], [6.018, 8.538, -4.012], [6.018, 2.846, -4.012], [2.006, 8.538, -4.012], [2.006, 2.846, -4.012], [0.0, 10.09, -4.012], [0.0, 4.398, -4.012], [4.012, 10.09, -4.012], [4.012, 4.398, -4.012], [0.0, 0.0, -2.006], [6.018, 6.986, -2.006], [0.0, 5.692, -2.006], [6.018, 1.294, -2.006], [4.012, 0.0, -2.006], [2.006, 6.986, -2.006], [4.012, 5.692, -2.006], [2.006, 1.294, -2.006], [6.018, 8.538, 0.0], [6.018, 2.846, 0.0], [2.006, 8.538, 0.0], [2.006, 2.846, 0.0], [0.0, 10.09, 0.0], [0.0, 4.398, 0.0], [4.012, 10.09, 0.0], [4.012, 4.398, 0.0], [0.0, 0.0, 2.006], [6.018, 6.986, 2.006], [0.0, 5.692, 2.006], [6.018, 1.294, 2.006], [4.012, 0.0, 2.006], [2.006, 6.986, 2.006], [4.012, 5.692, 2.006], [2.006, 1.294, 2.006], [6.018, 8.538, 4.012], [6.018, 2.846, 4.012], [2.006, 8.538, 4.012], [2.006, 2.846, 4.012], [0.0, 10.09, 4.012], [0.0, 4.398, 4.012], [4.012, 10.09, 4.012], [4.012, 4.398, 4.012], [0.0, 0.0, 6.018], [6.018, 6.986, 6.018], [0.0, 5.692, 6.018], [6.018, 1.294, 6.018], [4.012, 0.0, 6.018], [2.006, 6.986, 6.018], [4.012, 5.692, 6.018], [2.006, 1.294, 6.018], [3.999, 10.077, 8.016], [8.01, 10.077, 8.017], [0.004, 4.385, 8.017], [4.015, 4.385, 8.017], [2.008, 2.836, 8.03], [1.992, 8.524, 8.03], [6.02, 2.836, 8.03], [6.004, 8.524, 8.03], [8.016, 11.391, 9.989], [4.004, 11.39, 9.988], [3.999, 5.673, 10.005], [8.011, 5.673, 10.005], [2.001, 6.96, 10.059], [6.013, 6.96, 10.059], [1.992, 1.288, 10.069], [6.003, 1.288, 10.069], [0.075, 10.044, 11.95], [4.087, 10.044, 11.95], [7.926, 4.342, 11.989], [3.915, 4.342, 11.989], [2.08, 8.527, 12.055], [6.092, 8.527, 12.055], [1.911, 2.816, 12.106], [5.923, 2.816, 12.106], [0.084, 11.189, 13.977], [7.913, 5.574, 13.977], [4.096, 11.189, 13.977], [3.901, 5.574, 13.977], [1.87, 6.983, 14.08], [5.882, 6.983, 14.079], [2.107, 1.209, 14.118], [6.119, 1.209, 14.118], [2.939, 2.181, 15.954], [6.951, 2.181, 15.954], [4.977, 7.836, 15.965], [0.966, 7.836, 15.965], [6.995, 9.017, 16.006], [2.983, 9.017, 16.006], [0.925, 3.345, 16.024], [4.937, 3.345, 16.024], [6.951, 6.693, 16.029], [2.94, 6.693, 16.029], [0.954, 1.03, 16.038], [4.966, 1.03, 16.038], [0.94, 10.095, 16.074], [4.951, 10.095, 16.074], [3.002, 4.422, 16.084], [7.014, 4.422, 16.084], [2.973, 11.201, 16.104], [6.985, 11.201, 16.104], [4.947, 5.502, 16.131], [0.935, 5.502, 16.131], [0.268, 2.151, 17.8], [4.28, 2.151, 17.8], [2.256, 3.276, 17.808], [6.268, 3.276, 17.808], [6.284, 7.85, 17.818], [2.272, 7.85, 17.818], [4.283, 6.703, 17.824], [0.271, 6.703, 17.824], [6.284, 5.558, 17.835], [2.273, 5.558, 17.835], [0.267, 8.987, 17.833], [4.279, 8.987, 17.833], [2.287, 1.009, 17.834], [6.298, 1.009, 17.834], [2.283, 10.108, 17.85], [6.295, 10.108, 17.85], [0.287, 11.236, 17.863], [4.299, 11.236, 17.863], [0.256, 4.409, 17.898], [4.268, 4.409, 17.898], [0.944, 5.556, 19.63], [4.955, 5.556, 19.63], [2.951, 6.697, 19.612], [0.954, 7.838, 19.613], [6.963, 6.697, 19.612], [4.965, 7.838, 19.613], [2.961, 8.972, 19.625], [0.955, 10.109, 19.641], [6.973, 8.972, 19.625], [4.966, 10.109, 19.641], [2.96, 11.25, 19.626], [0.957, 1.004, 19.617], [6.972, 11.25, 19.626], [4.969, 1.004, 19.617], [2.959, 2.144, 19.612], [0.95, 3.277, 19.629], [6.971, 2.144, 19.612], [4.962, 3.277, 19.629], [2.948, 4.415, 19.638], [6.96, 4.415, 19.638], [0.266, 6.694, 21.402], [4.278, 6.694, 21.402], [2.274, 7.832, 21.406], [0.271, 8.968, 21.408], [6.286, 7.832, 21.406], [4.283, 8.968, 21.408], [2.277, 10.109, 21.408], [0.271, 11.249, 21.41], [6.289, 10.109, 21.408], [4.283, 11.249, 21.41], [2.274, 1.001, 21.406], [0.267, 2.14, 21.402], [6.286, 1.001, 21.406], [4.279, 2.14, 21.402], [2.275, 3.277, 21.405], [0.27, 4.416, 21.418], [6.287, 3.277, 21.405], [4.282, 4.416, 21.418], [2.273, 5.557, 21.404], [6.285, 5.557, 21.404], [0.95, 5.556, 23.192], [4.962, 5.556, 23.192], [2.958, 6.693, 23.195], [0.95, 7.831, 23.19], [6.97, 6.693, 23.195], [4.962, 7.831, 23.19], [2.952, 8.967, 23.187], [0.946, 10.108, 23.188], [6.964, 8.967, 23.187], [4.958, 10.108, 23.188], [2.952, 11.248, 23.186], [0.949, 1.0, 23.19], [6.964, 11.248, 23.186], [4.961, 1.0, 23.19], [2.956, 2.139, 23.194], [0.948, 3.276, 23.191], [6.968, 2.139, 23.194], [4.96, 3.276, 23.191], [2.952, 4.415, 23.179], [6.964, 4.415, 23.179], [0.272, 6.693, 24.985], [4.284, 6.693, 24.985], [2.269, 7.834, 24.983], [0.261, 8.967, 24.969], [6.281, 7.834, 24.983], [4.273, 8.967, 24.969], [2.268, 10.105, 24.954], [0.261, 11.247, 24.969], [6.28, 10.105, 24.954], [4.273, 11.247, 24.969], [2.265, 1.001, 24.979], [0.263, 2.141, 24.985], [6.277, 1.001, 24.979], [4.274, 2.141, 24.985], [2.272, 3.273, 24.966], [0.274, 4.412, 24.958], [6.284, 3.273, 24.966], [4.286, 4.412, 24.958], [2.28, 5.552, 24.968], [6.291, 5.552, 24.968]]}, "structure_relaxed_in_r2scan": {"lattice_angstrom": [[8.024, 0.0, 0.0], [0.0, 11.384, 0.0], [3.276, 5.637, 44.641]], "species": ["Be", "Be", "Be", "Be", "Be", "Be", "Be", "Be", "Be", "Be", "Be", "Be", "Be", "Be", "Be", "Be", "Be", "Be", "Be", "Be", "Be", "Be", "Be", "Be", "Be", "Be", "Be", "Be", "Be", "Be", "Be", "Be", "Be", "Be", "Be", "Be", "Be", "Be", "Be", "Be", "P", "P", "P", "P", "Al", "Al", "Al", "Al", "In", "In", "In", "In", "P", "P", "P", "P", "P", "P", "P", "P", "Al", "Al", "Al", "Al", "In", "In", "In", "In", "P", "P", "P", "P", "Al", "P", "Al", "P", "Al", "P", "Al", "P", "In", "In", "In", "In", "P", "P", "P", "P", "Al", "P", "Al", "P", "Al", "P", "Al", "P", "In", "In", "In", "In", "P", "P", "P", "P", "Al", "P", "Al", "P", "Al", "P", "Al", "P", "In", "In", "In", "In", "P", "P", "P", "P", "Al", "P", "Al", "P", "Al", "P", "Al", "P", "P", "P", "P", "P", "In", "In", "In", "In", "Al", "Al", "Al", "Al", "P", "P", "P", "P", "P", "P", "P", "P", "In", "In", "In", "In", "Al", "Al", "Al", "Al", "P", "P", "P", "P", "Be", "Be", "Be", "Be", "Be", "Be", "Be", "Be", "Be", "Be", "Be", "Be", "Be", "Be", "Be", "Be", "Be", "Be", "Be", "Be", "Be", "Be", "Be", "Be", "Be", "Be", "Be", "Be", "Be", "Be", "Be", "Be", "Be", "Be", "Be", "Be", "Be", "Be", "Be", "Be", "Be", "Be", "Be", "Be", "Be", "Be", "Be", "Be", "Be", "Be", "Be", "Be", "Be", "Be", "Be", "Be", "Be", "Be", "Be", "Be", "Be", "Be", "Be", "Be", "Be", "Be", "Be", "Be", "Be", "Be", "Be", "Be", "Be", "Be", "Be", "Be", "Be", "Be", "Be", "Be", "Be", "Be", "Be", "Be", "Be", "Be", "Be", "Be", "Be", "Be", "Be", "Be", "Be", "Be", "Be", "Be", "Be", "Be", "Be", "Be", "Be", "Be", "Be", "Be", "Be", "Be", "Be", "Be", "Be", "Be", "Be", "Be", "Be", "Be", "Be", "Be", "Be", "Be", "Be", "Be"], "cartesian_positions_angstrom": [[7.74, 10.157, -17.903], [3.728, 10.157, -17.903], [7.7, 5.601, -17.896], [3.688, 5.601, -17.896], [5.694, 4.475, -17.884], [1.682, 4.475, -17.884], [1.688, 6.752, -17.844], [5.7, 6.752, -17.844], [3.719, 3.354, -17.866], [7.731, 3.354, -17.866], [5.722, 11.301, -17.859], [1.71, 11.301, -17.859], [3.71, 1.071, -17.844], [7.722, 1.071, -17.844], [5.73, 2.212, -17.827], [1.718, 2.212, -17.827], [1.716, 9.026, -17.844], [5.727, 9.026, -17.844], [3.701, 7.891, -17.82], [7.713, 7.891, -17.82], [3.056, 11.271, -16.138], [7.068, 11.271, -16.138], [4.992, 10.167, -16.087], [0.98, 10.167, -16.087], [0.996, 5.574, -16.141], [5.008, 5.574, -16.141], [3.051, 4.449, -16.092], [7.063, 4.449, -16.092], [3.015, 6.764, -16.049], [7.027, 6.764, -16.049], [5.064, 1.06, -16.045], [1.052, 1.06, -16.045], [3.048, 9.089, -16.055], [7.06, 9.089, -16.055], [5.013, 3.372, -16.057], [1.001, 3.372, -16.057], [7.034, 2.202, -15.956], [3.022, 2.202, -15.956], [1.049, 7.918, -15.958], [5.061, 7.918, -15.958], [1.896, 6.923, -14.057], [5.908, 6.923, -14.057], [6.168, 1.221, -14.036], [2.156, 1.221, -14.036], [4.153, 11.263, -13.978], [0.141, 11.263, -13.978], [7.925, 5.566, -13.992], [3.913, 5.566, -13.992], [2.097, 8.517, -12.074], [6.108, 8.517, -12.074], [5.974, 2.837, -12.078], [1.962, 2.837, -12.078], [0.094, 10.039, -11.975], [4.106, 10.039, -11.975], [7.974, 4.361, -11.978], [3.962, 4.361, -11.978], [6.028, 6.973, -10.047], [2.016, 6.973, -10.047], [6.03, 1.284, -10.054], [2.018, 1.284, -10.054], [8.042, 11.375, -10.01], [4.03, 11.375, -10.01], [8.027, 5.685, -10.005], [4.016, 5.685, -10.005], [2.018, 2.832, -8.041], [6.03, 2.832, -8.041], [2.006, 8.527, -8.039], [6.018, 8.527, -8.039], [8.024, 10.077, -8.01], [4.023, 4.382, -8.009], [4.012, 10.077, -8.01], [0.012, 4.382, -8.009], [0.0, 0.0, -6.018], [6.018, 6.986, -6.018], [0.0, 5.692, -6.018], [6.018, 1.294, -6.018], [4.012, 0.0, -6.018], [2.006, 6.986, -6.018], [4.012, 5.692, -6.018], [2.006, 1.294, -6.018], [6.018, 8.538, -4.012], [6.018, 2.846, -4.012], [2.006, 8.538, -4.012], [2.006, 2.846, -4.012], [0.0, 10.09, -4.012], [0.0, 4.398, -4.012], [4.012, 10.09, -4.012], [4.012, 4.398, -4.012], [0.0, 0.0, -2.006], [6.018, 6.986, -2.006], [0.0, 5.692, -2.006], [6.018, 1.294, -2.006], [4.012, 0.0, -2.006], [2.006, 6.986, -2.006], [4.012, 5.692, -2.006], [2.006, 1.294, -2.006], [6.018, 8.538, 0.0], [6.018, 2.846, 0.0], [2.006, 8.538, 0.0], [2.006, 2.846, 0.0], [0.0, 10.09, 0.0], [0.0, 4.398, 0.0], [4.012, 10.09, 0.0], [4.012, 4.398, 0.0], [0.0, 0.0, 2.006], [6.018, 6.986, 2.006], [0.0, 5.692, 2.006], [6.018, 1.294, 2.006], [4.012, 0.0, 2.006], [2.006, 6.986, 2.006], [4.012, 5.692, 2.006], [2.006, 1.294, 2.006], [6.018, 8.538, 4.012], [6.018, 2.846, 4.012], [2.006, 8.538, 4.012], [2.006, 2.846, 4.012], [0.0, 10.09, 4.012], [0.0, 4.398, 4.012], [4.012, 10.09, 4.012], [4.012, 4.398, 4.012], [0.0, 0.0, 6.018], [6.018, 6.986, 6.018], [0.0, 5.692, 6.018], [6.018, 1.294, 6.018], [4.012, 0.0, 6.018], [2.006, 6.986, 6.018], [4.012, 5.692, 6.018], [2.006, 1.294, 6.018], [3.997, 10.07, 8.005], [8.009, 10.07, 8.005], [-0.003, 4.381, 8.007], [4.008, 4.381, 8.006], [2.003, 2.833, 8.038], [1.991, 8.522, 8.04], [6.015, 2.833, 8.038], [6.003, 8.522, 8.04], [8.015, 11.371, 9.997], [4.003, 11.371, 9.997], [3.988, 5.674, 10.006], [8.0, 5.674, 10.006], [1.988, 6.965, 10.045], [6.0, 6.965, 10.045], [1.991, 1.273, 10.04], [6.003, 1.273, 10.04], [0.046, 10.037, 11.961], [4.058, 10.037, 11.961], [7.917, 4.329, 11.964], [3.905, 4.329, 11.964], [2.048, 8.514, 12.068], [6.06, 8.514, 12.068], [1.903, 2.81, 12.07], [5.914, 2.81, 12.07], [0.075, 11.23, 13.976], [7.866, 5.555, 13.963], [4.087, 11.23, 13.976], [3.854, 5.555, 13.963], [1.837, 6.893, 14.018], [5.849, 6.893, 14.018], [2.092, 1.202, 14.044], [6.104, 1.202, 14.044], [2.933, 2.182, 15.942], [6.945, 2.182, 15.942], [4.969, 7.845, 15.941], [0.957, 7.845, 15.941], [6.989, 9.017, 16.038], [2.977, 9.017, 16.038], [0.932, 3.35, 16.036], [4.944, 3.35, 16.036], [6.942, 6.704, 16.03], [2.93, 6.704, 16.03], [0.968, 1.026, 16.033], [4.98, 1.026, 16.033], [0.926, 10.096, 16.072], [4.938, 10.096, 16.072], [3.0, 4.429, 16.067], [7.012, 4.429, 16.067], [2.985, 11.219, 16.122], [6.997, 11.219, 16.122], [4.936, 5.529, 16.124], [0.924, 5.529, 16.124], [0.277, 2.15, 17.8], [4.289, 2.15, 17.8], [2.262, 3.286, 17.823], [6.273, 3.286, 17.823], [6.272, 7.856, 17.808], [2.261, 7.856, 17.808], [4.28, 6.714, 17.827], [0.269, 6.714, 17.827], [6.28, 5.56, 17.84], [2.268, 5.56, 17.84], [0.259, 8.997, 17.844], [4.271, 8.997, 17.844], [2.29, 1.011, 17.825], [6.302, 1.011, 17.825], [2.295, 10.118, 17.864], [6.307, 10.118, 17.864], [0.289, 11.244, 17.876], [4.301, 11.244, 17.876], [0.25, 4.416, 17.883], [4.261, 4.416, 17.883], [0.946, 5.563, 19.632], [4.958, 5.563, 19.632], [2.951, 6.699, 19.613], [0.949, 7.842, 19.61], [6.962, 6.699, 19.613], [4.961, 7.842, 19.61], [2.964, 8.984, 19.631], [0.952, 10.114, 19.641], [6.976, 8.984, 19.631], [4.964, 10.114, 19.641], [2.967, 11.247, 19.631], [0.96, 1.013, 19.616], [6.979, 11.247, 19.631], [4.972, 1.013, 19.616], [2.963, 2.153, 19.606], [0.952, 3.284, 19.63], [6.974, 2.153, 19.606], [4.964, 3.284, 19.63], [2.95, 4.424, 19.635], [6.962, 4.424, 19.635], [0.274, 6.697, 21.413], [4.286, 6.697, 21.413], [2.278, 7.836, 21.41], [0.272, 8.98, 21.414], [6.289, 7.836, 21.41], [4.284, 8.98, 21.414], [2.285, 10.115, 21.416], [0.275, 11.25, 21.419], [6.297, 10.115, 21.416], [4.286, 11.25, 21.419], [2.28, 1.01, 21.411], [0.277, 2.148, 21.411], [6.292, 1.01, 21.411], [4.288, 2.148, 21.411], [2.279, 3.284, 21.412], [0.272, 4.423, 21.419], [6.291, 3.284, 21.412], [4.284, 4.423, 21.419], [2.28, 5.56, 21.415], [6.292, 5.56, 21.415], [0.956, 5.559, 23.203], [4.968, 5.559, 23.203], [2.963, 6.695, 23.205], [0.959, 7.834, 23.207], [6.974, 6.695, 23.205], [4.971, 7.834, 23.207], [2.964, 8.979, 23.202], [0.951, 10.114, 23.2], [6.976, 8.979, 23.202], [4.962, 10.114, 23.2], [2.962, 11.249, 23.198], [0.957, 1.008, 23.206], [6.974, 11.249, 23.198], [4.969, 1.008, 23.206], [2.96, 2.146, 23.206], [0.957, 3.283, 23.205], [6.972, 2.146, 23.206], [4.969, 3.283, 23.205], [2.965, 4.422, 23.198], [6.976, 4.422, 23.198], [0.288, 6.696, 25.006], [4.3, 6.696, 25.006], [2.289, 7.838, 25.009], [0.274, 8.98, 24.986], [6.3, 7.838, 25.009], [4.286, 8.98, 24.986], [2.285, 10.11, 24.977], [0.271, 11.243, 24.987], [6.297, 10.11, 24.977], [4.283, 11.243, 24.987], [2.278, 1.009, 25.002], [0.275, 2.15, 25.013], [6.29, 1.009, 25.002], [4.287, 2.15, 25.013], [2.286, 3.28, 24.988], [0.287, 4.42, 24.983], [6.298, 3.28, 24.988], [4.299, 4.42, 24.983], [2.292, 5.558, 24.988], [6.303, 5.558, 24.988]]}}, {"contact_face": "(0001)", "contact_strains_percent": [1.2, -3.2], "area_angstrom2": 91.3, "formula": "Al30Be169In28P60", "electron_barrier_eV": 0.82, "hole_barrier_eV": 1.42, "interface_energy_J_per_m2": 1.58, "k_mesh": [4, 4, 1], "largest_force_eV_per_angstrom": 0.05, "relaxation_settled": true, "thickest_mixed_layer_angstrom": 0.2, "contact_atoms": 169, "contact_atoms_over_3.6_angstrom_from_the_semiconductors": 127, "structure_from_the_learned_potential": {"lattice_angstrom": [[8.024, 5.692, 0.0], [-8.024, 5.692, 0.0], [0.967, -4.877, 44.41]], "species": ["Be", "Be", "Be", "Be", "Be", "Be", "Be", "Be", "Be", "Be", "Be", "Be", "Be", "Be", "Be", "Be", "Be", "Be", "Be", "Be", "Be", "Be", "Be", "Be", "Be", "Be", "Be", "Be", "Be", "Be", "Be", "Be", "Be", "Be", "Be", "Be", "Be", "Be", "Be", "Be", "Be", "Be", "P", "P", "P", "P", "Al", "Al", "Be", "Al", "In", "In", "P", "In", "In", "P", "P", "P", "P", "P", "P", "P", "Al", "Al", "Al", "Al", "In", "In", "In", "In", "P", "P", "P", "P", "Al", "P", "Al", "P", "Al", "P", "Al", "P", "In", "In", "In", "In", "P", "P", "P", "P", "Al", "P", "Al", "P", "Al", "P", "Al", "P", "In", "In", "In", "In", "P", "P", "P", "P", "Al", "P", "Al", "P", "Al", "P", "Al", "P", "In", "In", "In", "In", "P", "P", "P", "P", "Al", "P", "Al", "P", "Al", "P", "Al", "P", "P", "P", "P", "P", "In", "In", "In", "In", "Al", "Al", "Al", "Al", "P", "P", "P", "P", "P", "P", "P", "P", "In", "In", "In", "In", "Be", "Al", "Al", "Al", "P", "P", "P", "P", "Be", "Be", "Be", "Be", "Be", "Be", "Be", "Be", "Be", "Be", "Be", "Be", "Be", "Be", "Be", "Be", "Be", "Be", "Be", "Be", "Be", "Be", "Be", "Be", "Be", "Be", "Be", "Be", "Be", "Be", "Be", "Be", "Be", "Be", "Be", "Be", "Be", "Be", "Be", "Be", "Be", "Be", "Be", "Be", "Be", "Be", "Be", "Be", "Be", "Be", "Be", "Be", "Be", "Be", "Be", "Be", "Be", "Be", "Be", "Be", "Be", "Be", "Be", "Be", "Be", "Be", "Be", "Be", "Be", "Be", "Be", "Be", "Be", "Be", "Be", "Be", "Be", "Be", "Be", "Be", "Be", "Be", "Be", "Be", "Be", "Be", "Be", "Be", "Be", "Be", "Be", "Be", "Be", "Be", "Be", "Be", "Be", "Be", "Be", "Be", "Be", "Be", "Be", "Be", "Be", "Be", "Be", "Be", "Be", "Be", "Be", "Be", "Be", "Be", "Be", "Be", "Be", "Be", "Be", "Be", "Be", "Be", "Be", "Be", "Be"], "cartesian_positions_angstrom": [[0.154, 11.205, -17.8], [3.628, 5.518, -17.798], [-0.997, 5.519, -17.794], [-4.426, 3.649, -17.784], [0.172, 3.661, -17.784], [-3.294, 5.523, -17.771], [1.346, 5.515, -17.771], [4.761, 7.435, -17.756], [-0.985, 1.751, -17.755], [1.311, 1.746, -17.754], [5.906, 5.524, -17.755], [-3.261, 9.322, -17.755], [1.295, 9.316, -17.76], [-0.984, 9.311, -17.756], [2.465, 7.432, -17.745], [2.484, 3.63, -17.751], [-5.59, 5.521, -17.744], [-2.128, 7.414, -17.734], [0.165, 7.414, -17.732], [-4.42, 7.417, -17.705], [-2.148, 3.654, -17.712], [0.202, 6.066, -16.123], [0.164, 2.383, -16.029], [3.62, 8.066, -16.012], [4.787, 6.136, -15.994], [-2.113, 9.918, -15.977], [0.148, 9.907, -15.976], [7.044, 6.14, -15.97], [-6.763, 6.134, -15.968], [3.647, 4.228, -15.959], [-5.576, 4.208, -15.963], [-4.492, 6.102, -15.957], [2.511, 6.107, -15.949], [1.31, 4.224, -15.946], [-0.916, 4.236, -15.938], [-2.151, 6.031, -15.926], [-3.349, 4.237, -15.894], [-3.249, 8.032, -15.876], [1.315, 8.012, -15.858], [-0.981, 7.999, -15.856], [2.436, 2.348, -15.857], [-2.124, 2.362, -15.848], [-5.716, 6.744, -14.087], [5.97, 6.808, -14.056], [-2.107, 7.205, -14.014], [1.789, 6.955, -13.995], [0.109, 11.255, -13.916], [3.824, 5.595, -13.892], [-3.768, 5.693, -13.897], [-0.241, 5.655, -13.862], [1.997, 2.776, -12.162], [2.126, 8.616, -12.075], [-3.912, 4.461, -12.128], [-2.046, 2.796, -12.068], [-2.011, 8.665, -11.955], [-0.026, 4.297, -11.977], [0.062, 10.071, -11.924], [3.934, 4.376, -11.918], [-5.995, 6.979, -10.083], [2.008, 7.02, -10.07], [-1.989, 6.984, -10.056], [6.009, 6.955, -10.043], [-3.987, 5.67, -10.068], [0.018, 5.69, -10.021], [0.021, 11.409, -9.97], [3.979, 5.711, -9.954], [2.009, 2.828, -8.041], [-2.006, 2.847, -8.029], [2.013, 8.541, -8.021], [-1.999, 8.529, -8.019], [-4.006, 4.404, -8.045], [0.01, 4.394, -8.03], [0.004, 10.083, -8.009], [4.012, 4.379, -8.005], [-4.012, 5.692, -6.018], [2.006, 6.986, -6.018], [-8.024, 5.692, -6.018], [-2.006, 6.986, -6.018], [0.0, 5.692, -6.018], [6.018, 6.986, -6.018], [4.012, 5.692, -6.018], [-6.018, 6.986, -6.018], [2.006, 8.538, -4.012], [-2.006, 8.538, -4.012], [-2.006, 2.846, -4.012], [2.006, 2.846, -4.012], [-4.012, 4.398, -4.012], [0.0, 10.09, -4.012], [0.0, 4.398, -4.012], [4.012, 4.398, -4.012], [-4.012, 5.692, -2.006], [2.006, 6.986, -2.006], [-8.024, 5.692, -2.006], [-2.006, 6.986, -2.006], [0.0, 5.692, -2.006], [6.018, 6.986, -2.006], [4.012, 5.692, -2.006], [-6.018, 6.986, -2.006], [2.006, 8.538, 0.0], [-2.006, 8.538, 0.0], [-2.006, 2.846, 0.0], [2.006, 2.846, 0.0], [-4.012, 4.398, 0.0], [0.0, 10.09, 0.0], [0.0, 4.398, 0.0], [4.012, 4.398, 0.0], [-4.012, 5.692, 2.006], [2.006, 6.986, 2.006], [-8.024, 5.692, 2.006], [-2.006, 6.986, 2.006], [0.0, 5.692, 2.006], [6.018, 6.986, 2.006], [4.012, 5.692, 2.006], [-6.018, 6.986, 2.006], [2.006, 8.538, 4.012], [-2.006, 8.538, 4.012], [-2.006, 2.846, 4.012], [2.006, 2.846, 4.012], [-4.012, 4.398, 4.012], [0.0, 10.09, 4.012], [0.0, 4.398, 4.012], [4.012, 4.398, 4.012], [-4.012, 5.692, 6.018], [2.006, 6.986, 6.018], [-8.024, 5.692, 6.018], [-2.006, 6.986, 6.018], [0.0, 5.692, 6.018], [6.018, 6.986, 6.018], [4.012, 5.692, 6.018], [-6.018, 6.986, 6.018], [-0.004, 4.373, 8.005], [-4.018, 4.386, 8.019], [4.01, 4.386, 8.018], [-0.004, 10.09, 8.029], [1.996, 8.533, 8.025], [-2.007, 8.532, 8.026], [-2.016, 2.827, 8.039], [2.005, 2.827, 8.039], [-0.008, 5.692, 9.964], [-4.036, 5.685, 10.002], [4.021, 5.686, 10.0], [-0.008, 11.363, 10.042], [2.006, 6.956, 10.042], [-2.022, 6.957, 10.044], [-6.03, 6.99, 10.086], [6.016, 6.991, 10.086], [-0.01, 4.398, 11.953], [4.02, 4.35, 11.979], [-4.041, 4.347, 11.98], [-0.01, 10.057, 12.028], [1.961, 8.539, 12.022], [-1.986, 8.54, 12.024], [1.985, 2.851, 12.122], [-2.006, 2.85, 12.123], [-0.012, 11.186, 13.821], [-0.015, 5.667, 13.898], [4.263, 5.649, 13.906], [-4.294, 5.647, 13.907], [6.375, 6.873, 14.029], [-6.399, 6.876, 14.028], [2.167, 6.947, 14.067], [-2.197, 6.947, 14.068], [-1.224, 2.556, 15.744], [1.199, 2.555, 15.746], [2.264, 8.32, 15.826], [-2.286, 8.321, 15.829], [-1.161, 10.242, 15.887], [1.14, 10.242, 15.89], [-0.012, 8.414, 15.917], [1.089, 6.359, 15.92], [2.286, 4.433, 15.923], [-1.113, 6.358, 15.922], [-2.304, 4.432, 15.924], [-0.01, 4.431, 15.93], [5.536, 6.35, 15.929], [-5.56, 6.35, 15.93], [4.539, 8.296, 15.936], [-4.562, 8.297, 15.936], [-4.552, 4.453, 15.982], [4.53, 4.453, 15.982], [-3.39, 6.362, 15.987], [3.367, 6.361, 15.992], [-0.013, 3.081, 17.616], [-2.296, 3.12, 17.688], [2.273, 3.12, 17.686], [1.126, 1.226, 17.683], [5.728, 5.073, 17.704], [-1.151, 1.228, 17.685], [-5.749, 5.073, 17.705], [-0.01, 6.979, 17.705], [1.136, 8.871, 17.706], [-1.157, 8.872, 17.708], [-1.149, 5.038, 17.715], [1.126, 5.037, 17.714], [3.412, 8.858, 17.732], [4.542, 6.968, 17.73], [-3.432, 8.858, 17.73], [-4.563, 6.968, 17.728], [-0.012, 10.739, 17.726], [3.408, 5.044, 17.749], [-3.43, 5.043, 17.748], [2.252, 6.969, 17.746], [-2.274, 6.969, 17.746], [-4.59, 8.261, 19.507], [2.278, 4.447, 19.51], [-0.012, 4.431, 19.52], [-1.149, 6.339, 19.501], [-2.294, 8.258, 19.508], [4.573, 4.468, 19.529], [3.413, 6.358, 19.516], [1.126, 6.339, 19.5], [-0.011, 8.258, 19.504], [-1.159, 10.156, 19.516], [5.713, 6.362, 19.502], [2.272, 8.258, 19.508], [1.136, 10.157, 19.514], [-0.012, 0.661, 19.469], [-1.16, 2.549, 19.486], [4.568, 8.261, 19.51], [-4.596, 4.467, 19.53], [-5.737, 6.363, 19.5], [1.136, 2.549, 19.486], [-2.3, 4.447, 19.511], [-3.436, 6.358, 19.514], [-4.59, 6.94, 21.287], [2.28, 3.141, 21.289], [-0.011, 3.138, 21.282], [-1.155, 5.041, 21.296], [-2.295, 6.942, 21.294], [-3.447, 8.838, 21.295], [3.42, 5.043, 21.301], [1.133, 5.04, 21.29], [-0.011, 6.94, 21.285], [-1.155, 8.843, 21.293], [5.718, 5.047, 21.291], [2.274, 6.941, 21.295], [1.134, 8.842, 21.29], [-0.012, 10.739, 21.292], [-1.158, 1.245, 21.283], [4.568, 6.939, 21.292], [3.426, 8.838, 21.3], [-5.738, 5.047, 21.292], [1.136, 1.244, 21.282], [-2.302, 3.141, 21.292], [-3.442, 5.042, 21.297], [-4.595, 8.247, 23.076], [2.279, 4.447, 23.074], [-0.013, 4.444, 23.073], [-1.155, 6.346, 23.08], [-2.301, 8.25, 23.079], [4.569, 4.453, 23.069], [3.422, 6.349, 23.084], [1.132, 6.349, 23.07], [-0.013, 8.25, 23.076], [-1.16, 10.146, 23.081], [5.715, 6.351, 23.074], [2.279, 8.249, 23.077], [1.136, 10.148, 23.067], [-0.013, 0.659, 23.068], [-1.158, 2.552, 23.078], [4.572, 8.248, 23.09], [-4.595, 4.451, 23.077], [-5.738, 6.35, 23.074], [1.134, 2.554, 23.079], [-2.3, 4.446, 23.075], [-3.445, 6.35, 23.07], [-4.586, 6.934, 24.861], [2.279, 3.134, 24.872], [-0.012, 3.13, 24.878], [-1.154, 5.035, 24.864], [-2.294, 6.941, 24.858], [-3.447, 8.836, 24.861], [3.416, 5.035, 24.862], [1.128, 5.033, 24.83], [-0.013, 6.943, 24.861], [-1.157, 8.845, 24.872], [5.712, 5.04, 24.845], [2.276, 6.937, 24.863], [1.136, 8.837, 24.856], [-0.013, 10.729, 24.848], [-1.163, 1.237, 24.864], [4.564, 6.933, 24.871], [3.43, 8.832, 24.875], [-5.731, 5.034, 24.856], [1.14, 1.233, 24.848], [-2.306, 3.134, 24.885], [-3.439, 5.035, 24.835]]}, "structure_relaxed_in_r2scan": {"lattice_angstrom": [[8.024, 5.692, 0.0], [-8.024, 5.692, 0.0], [0.966, -4.886, 44.387]], "species": ["Be", "Be", "Be", "Be", "Be", "Be", "Be", "Be", "Be", "Be", "Be", "Be", "Be", "Be", "Be", "Be", "Be", "Be", "Be", "Be", "Be", "Be", "Be", "Be", "Be", "Be", "Be", "Be", "Be", "Be", "Be", "Be", "Be", "Be", "Be", "Be", "Be", "Be", "Be", "Be", "Be", "Be", "P", "P", "P", "P", "Al", "Al", "Be", "Al", "In", "In", "P", "In", "In", "P", "P", "P", "P", "P", "P", "P", "Al", "Al", "Al", "Al", "In", "In", "In", "In", "P", "P", "P", "P", "Al", "P", "Al", "P", "Al", "P", "Al", "P", "In", "In", "In", "In", "P", "P", "P", "P", "Al", "P", "Al", "P", "Al", "P", "Al", "P", "In", "In", "In", "In", "P", "P", "P", "P", "Al", "P", "Al", "P", "Al", "P", "Al", "P", "In", "In", "In", "In", "P", "P", "P", "P", "Al", "P", "Al", "P", "Al", "P", "Al", "P", "P", "P", "P", "P", "In", "In", "In", "In", "Al", "Al", "Al", "Al", "P", "P", "P", "P", "P", "P", "P", "P", "In", "In", "In", "In", "Be", "Al", "Al", "Al", "P", "P", "P", "P", "Be", "Be", "Be", "Be", "Be", "Be", "Be", "Be", "Be", "Be", "Be", "Be", "Be", "Be", "Be", "Be", "Be", "Be", "Be", "Be", "Be", "Be", "Be", "Be", "Be", "Be", "Be", "Be", "Be", "Be", "Be", "Be", "Be", "Be", "Be", "Be", "Be", "Be", "Be", "Be", "Be", "Be", "Be", "Be", "Be", "Be", "Be", "Be", "Be", "Be", "Be", "Be", "Be", "Be", "Be", "Be", "Be", "Be", "Be", "Be", "Be", "Be", "Be", "Be", "Be", "Be", "Be", "Be", "Be", "Be", "Be", "Be", "Be", "Be", "Be", "Be", "Be", "Be", "Be", "Be", "Be", "Be", "Be", "Be", "Be", "Be", "Be", "Be", "Be", "Be", "Be", "Be", "Be", "Be", "Be", "Be", "Be", "Be", "Be", "Be", "Be", "Be", "Be", "Be", "Be", "Be", "Be", "Be", "Be", "Be", "Be", "Be", "Be", "Be", "Be", "Be", "Be", "Be", "Be", "Be", "Be", "Be", "Be", "Be", "Be"], "cartesian_positions_angstrom": [[0.157, 11.223, -17.802], [3.639, 5.537, -17.798], [-0.993, 5.546, -17.789], [-4.418, 3.673, -17.772], [0.177, 3.69, -17.771], [-3.291, 5.544, -17.762], [1.356, 5.535, -17.766], [4.765, 7.458, -17.742], [-0.985, 1.774, -17.744], [1.321, 1.765, -17.739], [5.91, 5.541, -17.75], [-3.255, 9.34, -17.761], [1.293, 9.339, -17.766], [-0.98, 9.332, -17.757], [2.467, 7.45, -17.738], [2.498, 3.654, -17.756], [-5.585, 5.541, -17.734], [-2.124, 7.432, -17.722], [0.163, 7.427, -17.726], [-4.411, 7.429, -17.697], [-2.144, 3.687, -17.718], [0.223, 6.085, -16.116], [0.173, 2.402, -16.029], [3.618, 8.086, -16.016], [4.8, 6.156, -15.984], [-2.108, 9.923, -15.992], [0.15, 9.916, -15.969], [7.047, 6.157, -15.978], [-6.751, 6.143, -15.967], [3.658, 4.237, -15.952], [-5.592, 4.214, -15.97], [-4.5, 6.105, -15.951], [2.512, 6.112, -15.964], [1.334, 4.229, -15.96], [-0.903, 4.254, -15.92], [-2.143, 6.043, -15.924], [-3.354, 4.251, -15.882], [-3.245, 8.057, -15.872], [1.31, 8.037, -15.849], [-0.973, 8.022, -15.846], [2.44, 2.369, -15.84], [-2.12, 2.398, -15.837], [-5.713, 6.725, -14.056], [5.961, 6.76, -14.047], [-2.14, 7.155, -13.966], [1.761, 6.905, -13.967], [0.121, 11.216, -13.946], [3.8, 5.553, -13.914], [-3.777, 5.66, -13.895], [-0.279, 5.649, -13.864], [2.0, 2.761, -12.166], [2.107, 8.591, -12.078], [-3.934, 4.436, -12.121], [-2.063, 2.779, -12.083], [-2.014, 8.655, -11.954], [-0.039, 4.271, -11.988], [0.056, 10.061, -11.93], [3.933, 4.363, -11.919], [-5.999, 6.973, -10.075], [1.995, 7.001, -10.068], [-1.996, 6.972, -10.053], [6.003, 6.949, -10.046], [-3.995, 5.656, -10.072], [0.006, 5.663, -10.035], [0.017, 11.399, -9.982], [3.975, 5.698, -9.966], [2.008, 2.825, -8.052], [-2.008, 2.838, -8.045], [2.008, 8.532, -8.038], [-2.001, 8.522, -8.034], [-4.01, 4.396, -8.035], [0.005, 4.388, -8.02], [0.0, 10.08, -8.004], [4.01, 4.376, -7.997], [-4.012, 5.692, -6.018], [2.006, 6.986, -6.018], [-8.024, 5.692, -6.018], [-2.006, 6.986, -6.018], [0.0, 5.692, -6.018], [6.018, 6.986, -6.018], [4.012, 5.692, -6.018], [-6.018, 6.986, -6.018], [2.006, 8.538, -4.012], [-2.006, 8.538, -4.012], [-2.006, 2.846, -4.012], [2.006, 2.846, -4.012], [-4.012, 4.398, -4.012], [0.0, 10.09, -4.012], [0.0, 4.398, -4.012], [4.012, 4.398, -4.012], [-4.012, 5.692, -2.006], [2.006, 6.986, -2.006], [-8.024, 5.692, -2.006], [-2.006, 6.986, -2.006], [0.0, 5.692, -2.006], [6.018, 6.986, -2.006], [4.012, 5.692, -2.006], [-6.018, 6.986, -2.006], [2.006, 8.538, 0.0], [-2.006, 8.538, 0.0], [-2.006, 2.846, 0.0], [2.006, 2.846, 0.0], [-4.012, 4.398, 0.0], [0.0, 10.09, 0.0], [0.0, 4.398, 0.0], [4.012, 4.398, 0.0], [-4.012, 5.692, 2.006], [2.006, 6.986, 2.006], [-8.024, 5.692, 2.006], [-2.006, 6.986, 2.006], [0.0, 5.692, 2.006], [6.018, 6.986, 2.006], [4.012, 5.692, 2.006], [-6.018, 6.986, 2.006], [2.006, 8.538, 4.012], [-2.006, 8.538, 4.012], [-2.006, 2.846, 4.012], [2.006, 2.846, 4.012], [-4.012, 4.398, 4.012], [0.0, 10.09, 4.012], [0.0, 4.398, 4.012], [4.012, 4.398, 4.012], [-4.012, 5.692, 6.018], [2.006, 6.986, 6.018], [-8.024, 5.692, 6.018], [-2.006, 6.986, 6.018], [0.0, 5.692, 6.018], [6.018, 6.986, 6.018], [4.012, 5.692, 6.018], [-6.018, 6.986, 6.018], [-0.004, 4.374, 8.0], [-4.016, 4.384, 8.011], [4.008, 4.384, 8.011], [-0.004, 10.088, 8.022], [1.998, 8.529, 8.041], [-2.006, 8.529, 8.041], [-2.012, 2.822, 8.056], [2.004, 2.822, 8.056], [-0.006, 5.688, 9.979], [-4.034, 5.677, 10.011], [4.021, 5.677, 10.012], [-0.007, 11.35, 10.054], [2.008, 6.958, 10.045], [-2.022, 6.958, 10.045], [-6.031, 6.984, 10.09], [6.018, 6.984, 10.089], [-0.009, 4.39, 11.956], [4.015, 4.346, 11.985], [-4.036, 4.346, 11.985], [-0.012, 10.043, 12.038], [1.972, 8.538, 12.038], [-1.994, 8.537, 12.038], [1.982, 2.837, 12.142], [-2.002, 2.84, 12.142], [-0.012, 11.148, 13.852], [-0.013, 5.631, 13.925], [4.267, 5.643, 13.923], [-4.29, 5.64, 13.924], [6.378, 6.844, 14.021], [-6.402, 6.841, 14.023], [2.164, 6.918, 14.053], [-2.182, 6.914, 14.049], [-1.237, 2.553, 15.744], [1.208, 2.549, 15.75], [2.258, 8.328, 15.808], [-2.285, 8.328, 15.804], [-1.171, 10.245, 15.898], [1.147, 10.244, 15.897], [-0.011, 8.431, 15.93], [1.09, 6.36, 15.937], [2.276, 4.415, 15.934], [-1.112, 6.362, 15.942], [-2.299, 4.417, 15.931], [-0.01, 4.412, 15.931], [5.531, 6.365, 15.941], [-5.554, 6.364, 15.943], [4.529, 8.313, 15.945], [-4.553, 8.307, 15.938], [-4.559, 4.458, 15.971], [4.535, 4.456, 15.966], [-3.379, 6.371, 15.993], [3.353, 6.364, 15.995], [-0.013, 3.065, 17.621], [-2.292, 3.114, 17.68], [2.267, 3.116, 17.678], [1.137, 1.213, 17.683], [5.732, 5.08, 17.712], [-1.159, 1.216, 17.678], [-5.753, 5.082, 17.715], [-0.009, 6.989, 17.714], [1.134, 8.876, 17.706], [-1.158, 8.876, 17.705], [-1.146, 5.031, 17.725], [1.127, 5.029, 17.718], [3.411, 8.866, 17.721], [4.534, 6.969, 17.734], [-3.432, 8.864, 17.721], [-4.559, 6.969, 17.734], [-0.015, 10.719, 17.732], [3.408, 5.043, 17.747], [-3.43, 5.042, 17.744], [2.255, 6.964, 17.749], [-2.274, 6.964, 17.747], [-4.593, 8.265, 19.492], [2.279, 4.45, 19.506], [-0.011, 4.434, 19.519], [-1.146, 6.346, 19.505], [-2.3, 8.264, 19.498], [4.572, 4.47, 19.521], [3.413, 6.357, 19.514], [1.125, 6.343, 19.5], [-0.014, 8.276, 19.497], [-1.16, 10.171, 19.521], [5.708, 6.369, 19.504], [2.276, 8.262, 19.497], [1.136, 10.174, 19.514], [-0.012, 0.672, 19.468], [-1.162, 2.553, 19.477], [4.568, 8.264, 19.498], [-4.594, 4.471, 19.527], [-5.731, 6.37, 19.506], [1.138, 2.554, 19.481], [-2.3, 4.449, 19.504], [-3.434, 6.358, 19.508], [-4.588, 6.949, 21.287], [2.279, 3.147, 21.285], [-0.013, 3.14, 21.278], [-1.155, 5.05, 21.295], [-2.294, 6.952, 21.296], [-3.453, 8.851, 21.289], [3.421, 5.049, 21.297], [1.133, 5.049, 21.283], [-0.01, 6.951, 21.282], [-1.156, 8.855, 21.292], [5.713, 5.055, 21.285], [2.276, 6.951, 21.298], [1.132, 8.854, 21.29], [-0.011, 10.742, 21.292], [-1.165, 1.251, 21.287], [4.566, 6.948, 21.29], [3.431, 8.851, 21.292], [-5.736, 5.055, 21.288], [1.143, 1.249, 21.285], [-2.3, 3.147, 21.287], [-3.441, 5.048, 21.289], [-4.595, 8.254, 23.066], [2.277, 4.454, 23.064], [-0.01, 4.451, 23.076], [-1.155, 6.351, 23.074], [-2.303, 8.257, 23.07], [4.573, 4.463, 23.068], [3.421, 6.351, 23.079], [1.133, 6.347, 23.062], [-0.014, 8.259, 23.068], [-1.159, 10.16, 23.079], [5.714, 6.353, 23.073], [2.282, 8.257, 23.071], [1.135, 10.162, 23.065], [-0.01, 0.663, 23.062], [-1.159, 2.556, 23.071], [4.572, 8.251, 23.076], [-4.589, 4.46, 23.076], [-5.738, 6.353, 23.073], [1.136, 2.554, 23.072], [-2.302, 4.454, 23.064], [-3.44, 6.35, 23.063], [-4.585, 6.942, 24.852], [2.277, 3.145, 24.867], [-0.01, 3.139, 24.871], [-1.156, 5.046, 24.846], [-2.29, 6.95, 24.851], [-3.45, 8.849, 24.853], [3.417, 5.044, 24.848], [1.131, 5.048, 24.829], [-0.01, 6.949, 24.844], [-1.159, 8.858, 24.87], [5.707, 5.053, 24.842], [2.276, 6.945, 24.859], [1.137, 8.85, 24.855], [-0.009, 10.74, 24.848], [-1.167, 1.246, 24.861], [4.563, 6.939, 24.859], [3.435, 8.84, 24.87], [-5.731, 5.044, 24.842], [1.146, 1.241, 24.843], [-2.305, 3.145, 24.875], [-3.432, 5.049, 24.834]]}}, {"contact_face": "(10-10)", "contact_strains_percent": [4.3, -1.3], "area_angstrom2": 91.3, "formula": "Al24Be156In25P52", "electron_barrier_eV": 1.09, "hole_barrier_eV": 1.14, "interface_energy_J_per_m2": 1.56, "rough_electron_barriers_at_the_semiconductors_upper_and_lower_faces_from_the_field_in_its_middle_eV": [1.16, 1.02], "k_mesh": [4, 4, 1], "largest_force_eV_per_angstrom": 0.094, "relaxation_settled": true, "thickest_mixed_layer_angstrom": 1.6, "contact_atoms": 156, "contact_atoms_over_3.6_angstrom_from_the_semiconductors": 107, "structure_from_the_learned_potential": {"lattice_angstrom": [[8.024, 5.692, 0.0], [-8.024, 5.692, 0.0], [-0.762, -1.728, 39.826]], "species": ["Be", "Be", "Be", "Be", "Be", "Be", "Be", "Be", "Be", "Be", "Be", "Be", "Be", "Be", "Be", "Be", "Be", "Be", "Be", "Be", "Be", "Be", "Be", "Be", "Be", "Be", "Be", "Be", "Be", "Be", "Be", "Be", "Be", "Be", "Be", "Be", "Be", "Be", "Be", "Be", "Be", "Be", "Be", "Be", "Be", "In", "In", "In", "In", "Be", "P", "P", "P", "P", "P", "Al", "Al", "P", "P", "Al", "Al", "In", "In", "In", "In", "P", "P", "P", "P", "Al", "P", "Al", "P", "Al", "P", "Al", "P", "In", "In", "In", "In", "P", "P", "P", "P", "Al", "P", "Al", "P", "Al", "P", "Al", "P", "In", "In", "In", "In", "P", "P", "P", "P", "Al", "P", "Al", "P", "Al", "P", "Al", "P", "In", "In", "In", "In", "P", "P", "P", "P", "Al", "P", "Al", "P", "Al", "P", "Al", "P", "P", "P", "P", "In", "P", "In", "In", "In", "P", "Al", "Al", "Al", "P", "Al", "P", "P", "P", "In", "P", "Be", "Be", "P", "Be", "P", "Be", "Be", "Be", "Be", "Be", "Be", "P", "Be", "Be", "Be", "Be", "Be", "Be", "Be", "Be", "Be", "Be", "Be", "Be", "Be", "Be", "Be", "Be", "Be", "Be", "Be", "Be", "Be", "Be", "Be", "Be", "Be", "Be", "Be", "Be", "Be", "Be", "Be", "Be", "Be", "Be", "Be", "Be", "Be", "Be", "Be", "Be", "Be", "Be", "Be", "Be", "Be", "Be", "Be", "Be", "Be", "Be", "Be", "Be", "Be", "Be", "Be", "Be", "Be", "Be", "Be", "Be", "Be", "Be", "Be", "Be", "Be", "Be", "Be", "Be", "Be", "Be", "Be", "Be", "Be", "Be", "Be", "Be", "Be", "Be", "Be", "Be", "Be", "Be", "Be", "Be", "Be", "Be", "Be", "Be", "Be", "Be", "Be", "Be", "Be", "Be", "Be", "Be", "Be", "Be", "Be", "Be", "Be"], "cartesian_positions_angstrom": [[4.838, 5.846, -16.699], [2.645, 5.336, -16.693], [-0.286, 8.437, -16.669], [7.026, 6.362, -16.665], [-3.945, 3.783, -16.67], [-1.764, 4.288, -16.665], [0.448, 4.812, -16.666], [1.898, 8.954, -16.662], [1.181, 1.19, -16.623], [-2.487, 7.904, -16.63], [-4.661, 7.386, -16.614], [1.185, 6.877, -16.026], [3.367, 7.425, -16.044], [-1.009, 6.377, -16.012], [-2.469, 2.224, -16.013], [-0.296, 2.735, -16.006], [-1.738, 9.988, -15.977], [1.908, 3.27, -15.984], [4.108, 3.777, -15.959], [0.447, 10.508, -15.921], [-5.389, 5.318, -15.892], [-3.207, 5.828, -15.905], [-0.667, 4.586, -14.772], [3.735, 5.643, -14.824], [5.916, 6.117, -14.684], [-1.375, 8.161, -14.708], [0.072, 0.963, -14.699], [0.812, 8.654, -14.709], [2.974, 9.183, -14.714], [1.55, 5.085, -14.72], [-2.856, 4.006, -14.689], [-3.589, 7.643, -14.626], [-5.743, 7.126, -14.571], [2.306, 7.074, -14.108], [0.792, 3.033, -14.113], [0.075, 6.597, -14.058], [4.46, 7.665, -14.071], [-2.049, 6.121, -14.039], [-1.402, 2.484, -14.009], [5.158, 4.134, -13.98], [3.043, 3.626, -13.987], [-0.651, 10.293, -13.976], [-6.582, 5.057, -13.885], [-4.267, 5.498, -13.801], [4.507, 5.997, -12.849], [-0.59, 4.366, -12.289], [1.923, 2.49, -12.046], [-1.631, 8.193, -12.174], [2.255, 8.496, -12.052], [-2.674, 2.577, -12.044], [0.227, 10.103, -12.006], [4.186, 4.085, -11.941], [-3.787, 4.447, -11.906], [5.97, 7.096, -10.276], [2.027, 6.898, -10.063], [-0.056, 11.435, -10.072], [4.072, 5.665, -10.043], [-1.941, 6.992, -9.957], [-5.994, 6.919, -9.937], [0.002, 5.638, -9.954], [-3.939, 5.671, -9.94], [-2.02, 2.775, -8.094], [1.992, 8.516, -8.059], [2.03, 2.872, -7.997], [-1.984, 8.577, -7.994], [0.002, 10.128, -8.058], [4.033, 4.409, -8.023], [-0.011, 4.346, -7.989], [-4.002, 4.356, -7.982], [-4.012, 5.692, -6.018], [2.006, 6.986, -6.018], [-8.024, 5.692, -6.018], [-2.006, 6.986, -6.018], [0.0, 5.692, -6.018], [6.018, 6.986, -6.018], [4.012, 5.692, -6.018], [-6.018, 6.986, -6.018], [2.006, 8.538, -4.012], [-2.006, 8.538, -4.012], [-2.006, 2.846, -4.012], [2.006, 2.846, -4.012], [-4.012, 4.398, -4.012], [0.0, 10.09, -4.012], [0.0, 4.398, -4.012], [4.012, 4.398, -4.012], [-4.012, 5.692, -2.006], [2.006, 6.986, -2.006], [-8.024, 5.692, -2.006], [-2.006, 6.986, -2.006], [0.0, 5.692, -2.006], [6.018, 6.986, -2.006], [4.012, 5.692, -2.006], [-6.018, 6.986, -2.006], [2.006, 8.538, 0.0], [-2.006, 8.538, 0.0], [-2.006, 2.846, 0.0], [2.006, 2.846, 0.0], [-4.012, 4.398, 0.0], [0.0, 10.09, 0.0], [0.0, 4.398, 0.0], [4.012, 4.398, 0.0], [-4.012, 5.692, 2.006], [2.006, 6.986, 2.006], [-8.024, 5.692, 2.006], [-2.006, 6.986, 2.006], [0.0, 5.692, 2.006], [6.018, 6.986, 2.006], [4.012, 5.692, 2.006], [-6.018, 6.986, 2.006], [2.006, 8.538, 4.012], [-2.006, 8.538, 4.012], [-2.006, 2.846, 4.012], [2.006, 2.846, 4.012], [-4.012, 4.398, 4.012], [0.0, 10.09, 4.012], [0.0, 4.398, 4.012], [4.012, 4.398, 4.012], [-4.012, 5.692, 6.018], [2.006, 6.986, 6.018], [-8.024, 5.692, 6.018], [-2.006, 6.986, 6.018], [0.0, 5.692, 6.018], [6.018, 6.986, 6.018], [4.012, 5.692, 6.018], [-6.018, 6.986, 6.018], [-0.049, 9.987, 7.931], [-3.991, 4.308, 7.988], [4.03, 4.435, 7.986], [2.01, 2.947, 7.936], [-0.005, 4.474, 8.1], [-1.95, 2.811, 8.075], [-2.064, 8.461, 8.109], [1.982, 8.464, 8.117], [-5.995, 6.779, 9.685], [-0.072, 11.34, 9.843], [-3.903, 5.609, 9.955], [3.973, 5.786, 9.954], [6.005, 7.004, 10.136], [-0.004, 5.718, 10.212], [-2.018, 7.022, 10.25], [2.011, 7.104, 10.305], [3.998, 4.056, 11.52], [1.873, 2.469, 11.663], [0.522, 10.109, 11.732], [2.17, 8.785, 11.756], [-2.021, 2.635, 11.822], [-0.427, 4.027, 11.938], [-2.675, 8.194, 11.918], [-3.875, 4.109, 12.0], [-6.582, 5.566, 13.29], [5.121, 4.315, 13.32], [-4.291, 5.942, 13.305], [-0.695, 10.716, 13.334], [4.318, 7.954, 13.34], [2.978, 3.942, 13.434], [0.07, 6.98, 13.416], [2.198, 7.412, 13.489], [0.807, 3.421, 13.569], [0.756, 9.068, 13.784], [2.893, 9.517, 13.912], [5.841, 6.505, 13.912], [-0.65, 4.927, 13.928], [-2.881, 4.353, 13.977], [-1.448, 8.495, 13.991], [3.694, 5.958, 14.029], [-3.538, 7.957, 14.033], [2.248, 1.794, 14.041], [-0.028, 1.336, 14.072], [1.564, 5.441, 14.144], [-5.421, 5.649, 15.231], [-2.489, 2.567, 15.258], [6.248, 4.661, 15.26], [-3.216, 6.178, 15.267], [0.407, 10.859, 15.289], [4.078, 4.123, 15.321], [3.333, 7.755, 15.342], [-1.026, 6.713, 15.333], [-0.314, 3.066, 15.375], [1.892, 3.613, 15.377], [1.123, 7.217, 15.413], [-1.777, 4.627, 15.875], [-3.97, 4.12, 15.925], [1.853, 9.281, 15.933], [4.801, 6.218, 15.965], [-1.062, 1.03, 15.961], [-2.484, 8.247, 15.963], [-4.67, 7.725, 15.97], [1.148, 1.525, 15.977], [-0.339, 8.822, 15.979], [0.426, 5.116, 16.017], [2.616, 5.684, 16.025], [5.165, 4.383, 17.266], [0.048, 6.971, 17.278], [-0.676, 10.598, 17.266], [2.981, 3.855, 17.297], [2.247, 7.499, 17.324], [-6.509, 5.396, 17.25], [4.426, 8.01, 17.272], [-4.332, 5.924, 17.268], [-1.412, 2.837, 17.265], [-2.147, 6.421, 17.258], [0.787, 3.338, 17.318], [-1.413, 8.518, 17.935], [1.52, 5.412, 17.96], [0.775, 9.043, 17.932], [-3.588, 7.989, 17.93], [3.708, 5.938, 17.942], [-5.057, 3.863, 17.918], [5.892, 6.454, 17.927], [-2.872, 4.38, 17.908], [0.054, 1.27, 17.931], [-0.677, 4.889, 17.929], [2.245, 1.784, 17.94], [6.254, 4.639, 19.231], [1.139, 7.229, 19.247], [0.416, 10.843, 19.242], [4.068, 4.112, 19.234], [3.339, 7.754, 19.24], [-5.422, 5.663, 19.235], [-2.5, 2.576, 19.228], [-3.233, 6.179, 19.234], [-0.317, 3.083, 19.245], [-1.047, 6.7, 19.229], [1.876, 3.59, 19.249], [-0.315, 8.778, 19.905], [2.608, 5.676, 19.894], [1.873, 9.297, 19.906], [-2.497, 8.254, 19.893], [4.799, 6.191, 19.892], [-3.962, 4.123, 19.904], [-1.042, 1.016, 19.898], [-1.774, 4.638, 19.892], [1.148, 1.523, 19.907], [0.416, 5.152, 19.897], [-4.687, 7.729, 19.902], [-0.674, 10.585, 21.198], [2.236, 7.494, 21.202], [-6.512, 5.407, 21.23], [5.163, 4.373, 21.197], [4.421, 8.005, 21.194], [-4.331, 5.922, 21.213], [-1.414, 2.828, 21.199], [-2.141, 6.445, 21.203], [0.782, 3.335, 21.203], [0.048, 6.967, 21.197], [2.973, 3.851, 21.189], [0.782, 9.04, 21.889], [3.697, 5.938, 21.837], [-5.055, 3.862, 21.887], [-1.4, 8.518, 21.87], [5.881, 6.445, 21.848], [-2.871, 4.381, 21.868], [0.047, 1.268, 21.86], [-0.68, 4.898, 21.849], [2.243, 1.78, 21.877], [1.512, 5.415, 21.826], [-3.59, 7.989, 21.858]]}, "structure_relaxed_in_r2scan": {"lattice_angstrom": [[8.024, 5.692, 0.0], [-8.024, 5.692, 0.0], [-0.777, -1.726, 39.852]], "species": ["Be", "Be", "Be", "Be", "Be", "Be", "Be", "Be", "Be", "Be", "Be", "Be", "Be", "Be", "Be", "Be", "Be", "Be", "Be", "Be", "Be", "Be", "Be", "Be", "Be", "Be", "Be", "Be", "Be", "Be", "Be", "Be", "Be", "Be", "Be", "Be", "Be", "Be", "Be", "Be", "Be", "Be", "Be", "Be", "Be", "In", "In", "In", "In", "Be", "P", "P", "P", "P", "P", "Al", "Al", "P", "P", "Al", "Al", "In", "In", "In", "In", "P", "P", "P", "P", "Al", "P", "Al", "P", "Al", "P", "Al", "P", "In", "In", "In", "In", "P", "P", "P", "P", "Al", "P", "Al", "P", "Al", "P", "Al", "P", "In", "In", "In", "In", "P", "P", "P", "P", "Al", "P", "Al", "P", "Al", "P", "Al", "P", "In", "In", "In", "In", "P", "P", "P", "P", "Al", "P", "Al", "P", "Al", "P", "Al", "P", "P", "P", "P", "In", "P", "In", "In", "In", "P", "Al", "Al", "Al", "P", "Al", "P", "P", "P", "In", "P", "Be", "Be", "P", "Be", "P", "Be", "Be", "Be", "Be", "Be", "Be", "P", "Be", "Be", "Be", "Be", "Be", "Be", "Be", "Be", "Be", "Be", "Be", "Be", "Be", "Be", "Be", "Be", "Be", "Be", "Be", "Be", "Be", "Be", "Be", "Be", "Be", "Be", "Be", "Be", "Be", "Be", "Be", "Be", "Be", "Be", "Be", "Be", "Be", "Be", "Be", "Be", "Be", "Be", "Be", "Be", "Be", "Be", "Be", "Be", "Be", "Be", "Be", "Be", "Be", "Be", "Be", "Be", "Be", "Be", "Be", "Be", "Be", "Be", "Be", "Be", "Be", "Be", "Be", "Be", "Be", "Be", "Be", "Be", "Be", "Be", "Be", "Be", "Be", "Be", "Be", "Be", "Be", "Be", "Be", "Be", "Be", "Be", "Be", "Be", "Be", "Be", "Be", "Be", "Be", "Be", "Be", "Be", "Be", "Be", "Be", "Be", "Be"], "cartesian_positions_angstrom": [[4.849, 5.846, -16.717], [2.648, 5.335, -16.712], [-0.27, 8.438, -16.689], [7.042, 6.366, -16.676], [-3.932, 3.783, -16.694], [-1.742, 4.292, -16.666], [0.459, 4.811, -16.688], [1.915, 8.955, -16.666], [1.193, 1.18, -16.635], [-2.475, 7.904, -16.642], [-4.643, 7.391, -16.62], [1.204, 6.887, -16.031], [3.376, 7.421, -16.07], [-0.996, 6.384, -16.006], [-2.457, 2.227, -16.022], [-0.277, 2.731, -16.008], [-1.726, 9.994, -15.977], [1.915, 3.272, -15.987], [4.114, 3.77, -15.978], [0.464, 10.512, -15.933], [-5.365, 5.315, -15.883], [-3.192, 5.832, -15.912], [-0.655, 4.59, -14.771], [3.74, 5.629, -14.894], [5.914, 6.118, -14.692], [-1.358, 8.182, -14.723], [0.076, 0.965, -14.717], [0.815, 8.672, -14.735], [3.005, 9.181, -14.748], [1.541, 5.089, -14.73], [-2.841, 4.012, -14.683], [-3.578, 7.655, -14.643], [-5.741, 7.123, -14.572], [2.328, 7.077, -14.13], [0.813, 3.039, -14.101], [0.098, 6.632, -14.056], [4.47, 7.664, -14.103], [-2.037, 6.146, -14.047], [-1.402, 2.462, -14.04], [5.153, 4.141, -14.006], [3.037, 3.663, -14.026], [-0.643, 10.3, -14.003], [-6.572, 5.054, -13.908], [-4.258, 5.502, -13.798], [4.347, 5.962, -12.936], [-0.597, 4.357, -12.293], [2.007, 2.457, -12.078], [-1.589, 8.182, -12.175], [2.212, 8.422, -12.033], [-2.701, 2.551, -12.046], [0.227, 10.103, -12.01], [4.216, 4.093, -11.908], [-3.828, 4.418, -11.899], [5.951, 7.097, -10.272], [2.022, 6.867, -10.019], [-0.071, 11.444, -10.081], [4.076, 5.646, -10.018], [-1.965, 6.991, -9.958], [-6.008, 6.928, -9.947], [-0.024, 5.63, -9.947], [-3.959, 5.663, -9.938], [-2.029, 2.772, -8.1], [1.986, 8.518, -8.059], [2.023, 2.873, -8.001], [-1.977, 8.575, -7.997], [0.001, 10.136, -8.061], [4.033, 4.399, -8.0], [-0.024, 4.338, -7.978], [-4.01, 4.355, -7.972], [-4.012, 5.692, -6.018], [2.006, 6.986, -6.018], [-8.024, 5.692, -6.018], [-2.006, 6.986, -6.018], [0.0, 5.692, -6.018], [6.018, 6.986, -6.018], [4.012, 5.692, -6.018], [-6.018, 6.986, -6.018], [2.006, 8.538, -4.012], [-2.006, 8.538, -4.012], [-2.006, 2.846, -4.012], [2.006, 2.846, -4.012], [-4.012, 4.398, -4.012], [0.0, 10.09, -4.012], [0.0, 4.398, -4.012], [4.012, 4.398, -4.012], [-4.012, 5.692, -2.006], [2.006, 6.986, -2.006], [-8.024, 5.692, -2.006], [-2.006, 6.986, -2.006], [0.0, 5.692, -2.006], [6.018, 6.986, -2.006], [4.012, 5.692, -2.006], [-6.018, 6.986, -2.006], [2.006, 8.538, 0.0], [-2.006, 8.538, 0.0], [-2.006, 2.846, 0.0], [2.006, 2.846, 0.0], [-4.012, 4.398, 0.0], [0.0, 10.09, 0.0], [0.0, 4.398, 0.0], [4.012, 4.398, 0.0], [-4.012, 5.692, 2.006], [2.006, 6.986, 2.006], [-8.024, 5.692, 2.006], [-2.006, 6.986, 2.006], [0.0, 5.692, 2.006], [6.018, 6.986, 2.006], [4.012, 5.692, 2.006], [-6.018, 6.986, 2.006], [2.006, 8.538, 4.012], [-2.006, 8.538, 4.012], [-2.006, 2.846, 4.012], [2.006, 2.846, 4.012], [-4.012, 4.398, 4.012], [0.0, 10.09, 4.012], [0.0, 4.398, 4.012], [4.012, 4.398, 4.012], [-4.012, 5.692, 6.018], [2.006, 6.986, 6.018], [-8.024, 5.692, 6.018], [-2.006, 6.986, 6.018], [0.0, 5.692, 6.018], [6.018, 6.986, 6.018], [4.012, 5.692, 6.018], [-6.018, 6.986, 6.018], [-0.045, 9.993, 7.934], [-4.001, 4.304, 7.976], [4.035, 4.432, 7.984], [2.008, 2.959, 7.929], [-0.009, 4.479, 8.105], [-1.951, 2.815, 8.067], [-2.056, 8.46, 8.114], [1.977, 8.451, 8.127], [-5.991, 6.796, 9.668], [-0.072, 11.369, 9.833], [-3.908, 5.61, 9.925], [3.978, 5.794, 9.94], [6.002, 7.02, 10.132], [-0.011, 5.702, 10.231], [-2.021, 7.018, 10.253], [2.005, 7.09, 10.315], [4.054, 4.06, 11.509], [1.972, 2.427, 11.678], [0.506, 10.133, 11.71], [2.124, 8.773, 11.765], [-2.046, 2.617, 11.829], [-0.465, 4.021, 11.977], [-2.634, 8.198, 11.927], [-3.91, 4.098, 11.969], [-6.604, 5.555, 13.3], [5.128, 4.314, 13.329], [-4.331, 5.929, 13.342], [-0.707, 10.703, 13.341], [4.311, 7.964, 13.357], [2.987, 3.97, 13.419], [0.065, 6.977, 13.355], [2.175, 7.414, 13.518], [0.83, 3.411, 13.535], [0.752, 9.083, 13.786], [2.868, 9.53, 13.913], [5.841, 6.507, 13.888], [-0.613, 4.896, 13.948], [-2.876, 4.364, 13.931], [-1.429, 8.495, 14.003], [3.679, 5.977, 14.04], [-3.544, 7.96, 14.031], [2.242, 1.785, 14.048], [-0.038, 1.317, 14.089], [1.578, 5.456, 14.142], [-5.445, 5.642, 15.243], [-2.454, 2.565, 15.222], [6.249, 4.649, 15.243], [-3.225, 6.185, 15.243], [0.409, 10.829, 15.282], [4.071, 4.138, 15.305], [3.337, 7.76, 15.349], [-1.044, 6.717, 15.319], [-0.287, 3.064, 15.368], [1.89, 3.612, 15.37], [1.126, 7.21, 15.426], [-1.768, 4.625, 15.846], [-3.963, 4.112, 15.89], [1.845, 9.267, 15.951], [4.796, 6.216, 15.957], [-1.063, 1.026, 15.953], [-2.491, 8.242, 15.942], [-4.666, 7.721, 15.967], [1.137, 1.521, 15.985], [-0.346, 8.796, 15.994], [0.436, 5.129, 16.015], [2.624, 5.696, 16.025], [5.165, 4.38, 17.254], [0.05, 6.97, 17.291], [-0.673, 10.592, 17.269], [2.983, 3.861, 17.288], [2.251, 7.506, 17.343], [-6.517, 5.399, 17.246], [4.435, 8.019, 17.266], [-4.331, 5.919, 17.256], [-1.404, 2.83, 17.27], [-2.148, 6.424, 17.253], [0.784, 3.332, 17.306], [-1.415, 8.515, 17.932], [1.52, 5.416, 17.969], [0.773, 9.036, 17.938], [-3.592, 7.986, 17.931], [3.717, 5.944, 17.935], [-5.054, 3.863, 17.916], [5.89, 6.457, 17.92], [-2.868, 4.376, 17.909], [0.05, 1.269, 17.949], [-0.677, 4.888, 17.926], [2.242, 1.778, 17.932], [6.252, 4.638, 19.232], [1.144, 7.24, 19.261], [0.414, 10.842, 19.242], [4.062, 4.112, 19.237], [3.338, 7.755, 19.247], [-5.417, 5.659, 19.24], [-2.497, 2.581, 19.224], [-3.231, 6.174, 19.226], [-0.312, 3.088, 19.24], [-1.046, 6.699, 19.233], [1.873, 3.592, 19.254], [-0.317, 8.778, 19.912], [2.602, 5.678, 19.891], [1.874, 9.298, 19.919], [-2.502, 8.251, 19.889], [4.799, 6.193, 19.908], [-3.955, 4.124, 19.91], [-1.039, 1.02, 19.901], [-1.774, 4.637, 19.909], [1.144, 1.52, 19.916], [0.421, 5.156, 19.904], [-4.687, 7.735, 19.902], [-0.672, 10.588, 21.21], [2.24, 7.499, 21.216], [-6.518, 5.401, 21.25], [5.163, 4.374, 21.208], [4.42, 8.007, 21.208], [-4.332, 5.919, 21.225], [-1.413, 2.833, 21.212], [-2.136, 6.45, 21.209], [0.772, 3.337, 21.207], [0.045, 6.966, 21.213], [2.97, 3.855, 21.203], [0.78, 9.042, 21.897], [3.702, 5.942, 21.833], [-5.054, 3.864, 21.903], [-1.407, 8.52, 21.869], [5.875, 6.44, 21.855], [-2.861, 4.384, 21.886], [0.044, 1.27, 21.885], [-0.683, 4.898, 21.862], [2.236, 1.781, 21.879], [1.506, 5.415, 21.839], [-3.593, 7.988, 21.866]]}}], "notes_on_the_results": {"notes": ["in cell 1 the two interfaces together are rich in the semiconductor's anions, as the search could choose among a face's endings and add atoms; a real contact with fewer to draw on could have another barrier", "in 1 of its 4 cells the two crystals have mixed, so the interface isn't abrupt: the barrier there is that of the mixed layer found, and not of the contact's own crystal and face, and the interface energy includes the heat of that reaction, as far as this thin cell and short search let it go", "the search could add or remove atoms at the chemical potentials given, as if from a reservoir, and the interface energy includes what that gained; had the two crystals been their only source, with pure elements left over or the alloy's proportions shifted, the same cells would give 1.65 J/m², or less if those elements reacted in turn"]}, "run_times": ["structure search with the learned potential PET-MAD, 5 runs (130 to 287 atoms): 756 to 2,292 s each on 16 vCPUs (AMD EPYC).", "r²SCAN relaxation in our DFT code, 4 runs (130 to 287 atoms): 65 to 279 s each on 16 vCPUs (AMD EPYC, Intel Xeon).", "r²SCAN single point in our DFT code (130 atoms): 1,024 s on 16 vCPUs (Intel Xeon).", "r²SCAN single point in our DFT code, 2 runs (257 to 280 atoms): 228 to 356 s each on 16 vCPUs (Intel Xeon).", "r²SCAN single point in our DFT code (287 atoms): 202 s on 60 vCPUs (AMD EPYC)."]}